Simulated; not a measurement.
{"formula": "HfRh4Zn2Ga", "space_group": "P4/mmm", "property": "electric field gradients and quadrupole couplings", "method": {"name": "r²SCAN", "program": "dft", "known_error": "In our tests on 74 crystals, 83 quadrupole couplings of various elements lay typically 10% from the measured ones, and within 25% four times in five, though small ones can be far off."}, "notes": ["The gradients are for atoms at rest. Vzz is the tensor's principal value of largest size. A coupling is the size of eQVzz/h, for the isotope's tabulated quadrupole moment Q (Stone, IAEA, INDC(NDS)-0833, 2021). A site's number counts its element's sites in the structure's order.", "Spin–orbit coupling is left out, which can move the gradients at and beside Hf. In our tests it moved some heavy elements' by next to nothing, and Bi's in Bi₂Se₃ by over half."], "caution": "Some of these results are doubtful; see the notes after them.", "structure": {"cell": {"a": 4.292, "c": 6.166}, "sites": [["Hf", "1a", 0, 0, 0], ["Rh", "4i", 0, 0.5, 0.262], ["Zn", "1b", 0, 0, 0.5], ["Zn", "1c", 0.5, 0.5, 0], ["Ga", "1d", 0.5, 0.5, 0.5]], "relaxed_in": "r²SCAN", "starting_structure": "a calculated one from the Open Quantum Materials Database"}, "values": {"sites": {"Hf": {"Vzz_1e21_V_per_m2": 0.75, "asymmetry": 0.0, "isotope": "177Hf", "quadrupole_coupling_size_MHz": 61.1, "highest_NQR_line_MHz": 13.1}, "Rh": {"Vzz_1e21_V_per_m2": -2.22, "asymmetry": 0.1}, "Zn1": {"Vzz_1e21_V_per_m2": -1.32, "asymmetry": 0.0, "isotope": "67Zn", "quadrupole_coupling_size_MHz": 3.89, "highest_NQR_line_MHz": 1.17}, "Zn2": {"Vzz_1e21_V_per_m2": 1.54, "asymmetry": 0.0, "isotope": "67Zn", "quadrupole_coupling_size_MHz": 4.55, "highest_NQR_line_MHz": 1.36}, "Ga": {"Vzz_1e21_V_per_m2": 0.32, "asymmetry": 0.0, "Vzz_axis": "along c", "isotope": "69Ga", "quadrupole_coupling_size_MHz": 1.31, "highest_NQR_line_MHz": 0.654}}}, "ground_state": {"method": "r²SCAN", "program": "dft", "energy_above_hull_meV_per_atom": 0, "magnetic_order": "none"}, "notes_on_the_results": {"notes": ["By Löwdin's projections, Ga's p orbital along the axis of Vzz holds 0.85 electrons, and the two across it 0.87 each on average. These counts move charge from anions to cations, so they compare only between sites with like neighbours, and to about 0.03 electron. In our tests an imbalance of under 0.2 electron followed the gradient poorly.", "At Hf, Rh, Zn1 and Zn2, a coarser mesh of k-points may change the gradient by up to a quarter, or by 0.04 × 10²¹ V/m² where it is small."]}, "run_times": {"this_property": ["r²SCAN single point with electric field gradients (8 atoms, 3,528 k-points): 20 s on 16 vCPUs (AMD EPYC).", "r²SCAN single point with electric field gradients (8 atoms, 1,694 k-points): 32 s on 4 vCPUs (AMD EPYC).", "r²SCAN single point (8 atoms, 768 k-points): 19 s on 4 vCPUs (AMD EPYC).", "Together these used 8.7 vCPU-minutes."]}}